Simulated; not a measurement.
{"formula": "Li4SrBi2", "space_group": "R-3m", "property": "effective masses", "method": {"name": "r²SCAN without spin–orbit coupling or phonons, as the bare bands' conductivity masses, averaged over each edge's carriers at 300 K", "program": "The DFT code and BoltzTraP2 26.3.1", "known_error": "In our tests on two lead chalcogenides, of whose gaps spin–orbit coupling takes much, masses without it were about four times the measured ones or more."}, "notes": ["A carrier's mass is the harmonic mean over directions.", "The distance to the next band is the least at one k-point, among the states within 0.1 eV of the edge.", "Spin–orbit coupling splits a degenerate valence top, and can make the holes' density-of-states mass lighter.", "Coordinates of k are in the reciprocal axes of the conventional cell.", "The remaining notes are on the crystal's structure and ground state.", "Without spin–orbit coupling, the gap in r²SCAN of a compound of Pb, Bi or Po can be far wider than the real one, as it is in PbTe and Bi₂Te₃.", "With spin–orbit coupling a gap in r²SCAN is usually too narrow, so it needn't be nearer the real one than the gap without."], "caution": "Some of these results are doubtful; see the notes after them.", "structure": {"cell": {"a": 4.812, "c": 25.77}, "sites": [["Li", "6c", 0, 0, 0.1366], ["Li", "6c", 0, 0, 0.4286], ["Sr", "3a", 0, 0, 0], ["Bi", "6c", 0, 0, 0.2488]], "relaxed_in": "r²SCAN", "starting_structure": "a calculated one, made by putting other elements into a structure from the Materials Project or the Crystallography Open Database and relaxing it with the learned potential PET-OMat"}, "values": {"electron_mass_mₑ": 0.37, "electron_masses_by_direction_mₑ": {"in the ab plane": 0.48, "along c": 0.25}, "electron_density_of_states_mass_mₑ": 1.2, "effective_density_of_conduction_states_at_300_K_per_cm3": 3.1e+19, "conduction_bottom_at": "zone-boundary point k = (0, 0.5, 1)", "distance_to_the_next_conduction_band_eV": 0.74, "hole_mass_mₑ": 0.38, "hole_masses_by_direction_mₑ": {"in the ab plane": 0.28, "along c": 1.3}, "hole_density_of_states_mass_mₑ": 0.84, "effective_density_of_valence_states_at_300_K_per_cm3": 1.9e+19, "valence_top_at": "Γ", "distance_to_the_next_valence_band_eV": 0.0}, "ground_state": {"method": "r²SCAN", "program": "dft", "energy_above_hull_meV_per_atom": 0, "magnetic_order": "none"}, "notes_on_the_results": {"notes": ["Spin–orbit coupling, which is left out, takes much of HSE06's gap, so the real masses may be far from these, and even several times lighter.", "Two bands meet at the valence top, to within 5 meV."]}, "run_times": {"this_property": ["r²SCAN single point with band energies, 2 runs (7 atoms, 196 k-points): 7 s (bands at 48 k-points) and 9 s (bands at 1 k-point) on 4 vCPUs (Intel Xeon).", "r²SCAN single point with band energies, 5 runs (7 atoms, 196 k-points): from 6 s (bands at 201 k-points) to 9 s (bands at 320 k-points) on 16 vCPUs (Intel Xeon), summing to 39 s.", "BoltzTraP2, band interpolation and Boltzmann transport (7 atoms, 4 bands, 714 irreducible k-points): 25 s on 4 vCPUs (Intel Xeon).", "Together these used 13 vCPU-minutes."]}}